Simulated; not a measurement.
{"material": "amorphous B₀.₉Ga₀.₁O₁.₅ on GaN", "family": "amorphous insulators on GaN and silicon carbide", "design": {"channel": "GaN", "host": "B", "guest": "Ga", "share": 0.1, "nitrogen": 0}, "what": "one periodic stack of amorphous B₀.₉Ga₀.₁O₁.₅ and GaN(0001), with two interfaces", "formula": "Ga125B49H18N120O90", "method": "Quenched from the melt with the learned potential PET-MAD, and partly relaxed in r²SCAN with the channel's inner planes held. The barriers use this stack's line-up, HSE06 edges for the channel, and dielectric-dependent PBE0 edges for the vibrating glass. The channel is two mirrored halves, whose backs are capped with hydrogen and face each other across a gap.", "check_against_measurements": {"summary": "Barriers for holes were compared with 18 photoemission values from three groups, mostly of simple oxides on GaN. A change of insulator within one group's values was 0.63 eV off, against 1.03 eV for predicting no change, but among the metal oxides alone it was hardly better than predicting no change. Barriers for electrons failed the same check (1.6 eV off, no better than no change), and oxynitrides, the interface's own dipole and the other properties are unchecked.", "properties": {"barrier for holes": {"bar": "missed, with an error in a change of 0.63 eV, where 0.5 was allowed and predicting no change gives 1.03", "least_change_taken_as_resolved": "0.65 eV"}}, "failed": {"barrier for electrons": "an error in a change of 1.63 eV, against a bar of 0.50 and 1.60 for predicting no change"}}, "known_limit": "Against 12 measured cases on GaN and SiC, ten of this method's conduction edges were within about 0.8 eV, as often high as low. MgO's was about 3 eV too low, and that of an oxide of Al and Ti 1.5 eV too high. So a change in the barrier for electrons between insulators was no better than predicting none.", "caveats": ["By our own rule, a cell is partly crystallised if its cations' strongest Bragg peak is over half a perfect crystal's. Glassy ones have 0.15 to 0.4 of it, and some lie between.", "The hybrid's gaps of these glasses can miss those of real films by about 2 eV either way. Silica's is 9.9 eV against a measured 8.9 (Afanas'ev and Stesmans, 2000), and MgO's barriers on GaN are 2.3 eV for holes and 0.1 for electrons, against a measured 1.2 and 2.8 (Supardan and colleagues, 2019)."], "quench_ps": 13.8, "partly_crystallised": false, "strongest_bragg_peak_of_the_cations": 0.135, "barriers_ev": {"electrons": 4.736, "holes": 1.568}, "r2scan_gap_at_one_k_point_ev": 1.259, "largest_force_left_ev_angstrom": 0.093, "structure_from_learned_potential": {"lattice_angstrom": [[9.567, 5.524, 0.0], [-9.567, 5.524, 0.0], [0.0, 0.0, 48.198]], "sites_fractional": [["Ga", 0.004, 0.5004, 0.5802], ["Ga", 0.1702, 0.8339, 0.5796], ["Ga", 0.0027, 0.9994, 0.5824], ["Ga", 0.1709, 0.3353, 0.5804], ["Ga", 0.336, 0.6638, 0.5835], ["Ga", 0.3364, 0.1683, 0.5827], ["Ga", 0.5106, 0.5081, 0.5834], ["Ga", 0.6661, 0.841, 0.5822], ["Ga", 0.4996, 0.9995, 0.5825], ["Ga", 0.6712, 0.337, 0.5825], ["Ga", 0.8347, 0.6707, 0.5814], ["Ga", 0.8328, 0.1644, 0.5752], ["N", 0.1703, 0.6644, 0.5687], ["N", 0.3375, 0.0029, 0.5681], ["N", 0.168, 0.1666, 0.5692], ["N", 0.3398, 0.5004, 0.569], ["N", 0.4958, 0.8327, 0.5686], ["N", 0.5054, 0.3377, 0.5697], ["N", 0.6712, 0.6776, 0.5682], ["N", 0.8371, 0.001, 0.568], ["N", 0.6658, 0.1656, 0.5687], ["N", 0.8378, 0.5014, 0.5689], ["N", 0.0034, 0.8335, 0.5682], ["N", 0.9995, 0.3329, 0.5676], ["Ga", 0.1682, 0.6666, 0.5281], ["Ga", 0.3344, 0.001, 0.528], ["Ga", 0.1669, 0.166, 0.5285], ["Ga", 0.3355, 0.501, 0.5286], ["Ga", 0.499, 0.8329, 0.5284], ["Ga", 0.5004, 0.3344, 0.5289], ["Ga", 0.6668, 0.668, 0.5283], ["Ga", 0.8336, 0.998, 0.5274], ["Ga", 0.6645, 0.1662, 0.5276], ["Ga", 0.8336, 0.5002, 0.5282], ["Ga", 0.0, 0.833, 0.528], ["Ga", 0.0011, 0.3344, 0.5269], ["N", 0.0, 0.5, 0.515], ["N", 0.1667, 0.8333, 0.515], ["N", 0.0, 0.0, 0.515], ["N", 0.1667, 0.3333, 0.515], ["N", 0.3333, 0.6667, 0.515], ["N", 0.3333, 0.1667, 0.515], ["N", 0.5, 0.5, 0.515], ["N", 0.6667, 0.8333, 0.515], ["N", 0.5, 0.0, 0.515], ["N", 0.6667, 0.3333, 0.515], ["N", 0.8333, 0.6667, 0.515], ["N", 0.8333, 0.1667, 0.515], ["Ga", 0.0, 0.5, 0.4744], ["Ga", 0.1667, 0.8333, 0.4744], ["Ga", 0.0, 0.0, 0.4744], ["Ga", 0.1667, 0.3333, 0.4744], ["Ga", 0.3333, 0.6667, 0.4744], ["Ga", 0.3333, 0.1667, 0.4744], ["Ga", 0.5, 0.5, 0.4744], ["Ga", 0.6667, 0.8333, 0.4744], ["Ga", 0.5, 0.0, 0.4744], ["Ga", 0.6667, 0.3333, 0.4744], ["Ga", 0.8333, 0.6667, 0.4744], ["Ga", 0.8333, 0.1667, 0.4744], ["N", 0.1667, 0.6667, 0.4611], ["N", 0.3333, 1.0, 0.4611], ["N", 0.1667, 0.1667, 0.4611], ["N", 0.3333, 0.5, 0.4611], ["N", 0.5, 0.8333, 0.4611], ["N", 0.5, 0.3333, 0.4611], ["N", 0.6667, 0.6667, 0.4611], ["N", 0.8333, 1.0, 0.4611], ["N", 0.6667, 0.1667, 0.4611], ["N", 0.8333, 0.5, 0.4611], ["N", 0.0, 0.8333, 0.4611], ["N", 1.0, 0.3333, 0.4611], ["Ga", 0.1667, 0.6667, 0.4205], ["Ga", 0.3333, 1.0, 0.4205], ["Ga", 0.1667, 0.1667, 0.4205], ["Ga", 0.3333, 0.5, 0.4205], ["Ga", 0.5, 0.8333, 0.4205], ["Ga", 0.5, 0.3333, 0.4205], ["Ga", 0.6667, 0.6667, 0.4205], ["Ga", 0.8333, 1.0, 0.4205], ["Ga", 0.6667, 0.1667, 0.4205], ["Ga", 0.8333, 0.5, 0.4205], ["Ga", 0.0, 0.8333, 0.4205], ["Ga", 1.0, 0.3333, 0.4205], ["N", 0.0, 0.5, 0.4072], ["N", 0.1667, 0.8333, 0.4072], ["N", 0.0, 0.0, 0.4072], ["N", 0.1667, 0.3333, 0.4072], ["N", 0.3333, 0.6667, 0.4072], ["N", 0.3333, 0.1667, 0.4072], ["N", 0.5, 0.5, 0.4072], ["N", 0.6667, 0.8333, 0.4072], ["N", 0.5, 0.0, 0.4072], ["N", 0.6667, 0.3333, 0.4072], ["N", 0.8333, 0.6667, 0.4072], ["N", 0.8333, 0.1667, 0.4072], ["Ga", 0.0, 0.5, 0.3666], ["Ga", 0.1667, 0.8333, 0.3666], ["Ga", 0.0, 0.0, 0.3666], ["Ga", 0.1667, 0.3333, 0.3666], ["Ga", 0.3333, 0.6667, 0.3666], ["Ga", 0.3333, 0.1667, 0.3666], ["Ga", 0.5, 0.5, 0.3666], ["Ga", 0.6667, 0.8333, 0.3666], ["Ga", 0.5, 0.0, 0.3666], ["Ga", 0.6667, 0.3333, 0.3666], ["Ga", 0.8333, 0.6667, 0.3666], ["Ga", 0.8333, 0.1667, 0.3666], ["N", 0.1667, 0.6667, 0.3533], ["N", 0.3333, 1.0, 0.3533], ["N", 0.1667, 0.1667, 0.3533], ["N", 0.3333, 0.5, 0.3533], ["N", 0.5, 0.8333, 0.3533], ["N", 0.5, 0.3333, 0.3533], ["N", 0.6667, 0.6667, 0.3533], ["N", 0.8333, 1.0, 0.3533], ["N", 0.6667, 0.1667, 0.3533], ["N", 0.8333, 0.5, 0.3533], ["N", 0.0, 0.8333, 0.3533], ["N", 1.0, 0.3333, 0.3533], ["H", 0.3333, 1.0, 0.3321], ["H", 0.1667, 0.1667, 0.3321], ["H", 0.3333, 0.5, 0.3321], ["H", 0.5, 0.8333, 0.3321], ["H", 0.6667, 0.6667, 0.3321], ["H", 0.6667, 0.1667, 0.3321], ["H", 0.8333, 0.5, 0.3321], ["H", 0.0, 0.8333, 0.3321], ["H", 1.0, 0.3333, 0.3321], ["Ga", 0.995, 0.4979, 0.0008], ["Ga", 0.1756, 0.8334, 0.0005], ["Ga", 0.9961, 0.0006, 0.9958], ["Ga", 0.1699, 0.3522, 0.9989], ["Ga", 0.3184, 0.6566, 0.9989], ["Ga", 0.3371, 0.1749, 0.9997], ["Ga", 0.5058, 0.5074, 0.0082], ["Ga", 0.6621, 0.8288, 0.9996], ["Ga", 0.4951, 0.9995, 0.0018], ["Ga", 0.6664, 0.3401, 0.0015], ["Ga", 0.8384, 0.6679, 0.0019], ["Ga", 0.8237, 0.1612, 0.9991], ["N", 0.1609, 0.6626, 0.0147], ["N", 0.3328, 0.0076, 0.0137], ["N", 0.1667, 0.1756, 0.0093], ["N", 0.3391, 0.5042, 0.0153], ["N", 0.4911, 0.8279, 0.0122], ["N", 0.5008, 0.3377, 0.0149], ["N", 0.6734, 0.6711, 0.0152], ["N", 0.8278, 0.9971, 0.0125], ["N", 0.6611, 0.1699, 0.0134], ["N", 0.8321, 0.4982, 0.0149], ["N", 0.0075, 0.8382, 0.0116], ["N", 0.9933, 0.3268, 0.0125], ["Ga", 0.1661, 0.6663, 0.0543], ["Ga", 0.3331, 0.0009, 0.0541], ["Ga", 0.1658, 0.1675, 0.0522], ["Ga", 0.3322, 0.5004, 0.0553], ["Ga", 0.4985, 0.8316, 0.0533], ["Ga", 0.5, 0.3321, 0.0553], ["Ga", 0.6694, 0.6693, 0.0554], ["Ga", 0.8331, 0.9997, 0.0531], ["Ga", 0.6666, 0.1672, 0.054], ["Ga", 0.8337, 0.4996, 0.0547], ["Ga", 0.0021, 0.8352, 0.053], ["Ga", 0.9987, 0.3319, 0.0534], ["N", 0.0, 0.5, 0.0672], ["N", 0.1667, 0.8333, 0.0672], ["N", 0.0, 0.0, 0.0672], ["N", 0.1667, 0.3333, 0.0672], ["N", 0.3333, 0.6667, 0.0672], ["N", 0.3333, 0.1667, 0.0672], ["N", 0.5, 0.5, 0.0672], ["N", 0.6667, 0.8333, 0.0672], ["N", 0.5, 0.0, 0.0672], ["N", 0.6667, 0.3333, 0.0672], ["N", 0.8333, 0.6667, 0.0672], ["N", 0.8333, 0.1667, 0.0672], ["Ga", 0.0, 0.5, 0.1078], ["Ga", 0.1667, 0.8333, 0.1078], ["Ga", 0.0, 0.0, 0.1078], ["Ga", 0.1667, 0.3333, 0.1078], ["Ga", 0.3333, 0.6667, 0.1078], ["Ga", 0.3333, 0.1667, 0.1078], ["Ga", 0.5, 0.5, 0.1078], ["Ga", 0.6667, 0.8333, 0.1078], ["Ga", 0.5, 0.0, 0.1078], ["Ga", 0.6667, 0.3333, 0.1078], ["Ga", 0.8333, 0.6667, 0.1078], ["Ga", 0.8333, 0.1667, 0.1078], ["N", 0.1667, 0.6667, 0.1211], ["N", 0.3333, 1.0, 0.1211], ["N", 0.1667, 0.1667, 0.1211], ["N", 0.3333, 0.5, 0.1211], ["N", 0.5, 0.8333, 0.1211], ["N", 0.5, 0.3333, 0.1211], ["N", 0.6667, 0.6667, 0.1211], ["N", 0.8333, 1.0, 0.1211], ["N", 0.6667, 0.1667, 0.1211], ["N", 0.8333, 0.5, 0.1211], ["N", 0.0, 0.8333, 0.1211], ["N", 1.0, 0.3333, 0.1211], ["Ga", 0.1667, 0.6667, 0.1617], ["Ga", 0.3333, 1.0, 0.1617], ["Ga", 0.1667, 0.1667, 0.1617], ["Ga", 0.3333, 0.5, 0.1617], ["Ga", 0.5, 0.8333, 0.1617], ["Ga", 0.5, 0.3333, 0.1617], ["Ga", 0.6667, 0.6667, 0.1617], ["Ga", 0.8333, 1.0, 0.1617], ["Ga", 0.6667, 0.1667, 0.1617], ["Ga", 0.8333, 0.5, 0.1617], ["Ga", 0.0, 0.8333, 0.1617], ["Ga", 1.0, 0.3333, 0.1617], ["N", 0.0, 0.5, 0.1749], ["N", 0.1667, 0.8333, 0.1749], ["N", 0.0, 0.0, 0.1749], ["N", 0.1667, 0.3333, 0.1749], ["N", 0.3333, 0.6667, 0.1749], ["N", 0.3333, 0.1667, 0.1749], ["N", 0.5, 0.5, 0.1749], ["N", 0.6667, 0.8333, 0.1749], ["N", 0.5, 0.0, 0.1749], ["N", 0.6667, 0.3333, 0.1749], ["N", 0.8333, 0.6667, 0.1749], ["N", 0.8333, 0.1667, 0.1749], ["Ga", 0.0, 0.5, 0.2155], ["Ga", 0.1667, 0.8333, 0.2155], ["Ga", 0.0, 0.0, 0.2155], ["Ga", 0.1667, 0.3333, 0.2155], ["Ga", 0.3333, 0.6667, 0.2155], ["Ga", 0.3333, 0.1667, 0.2155], ["Ga", 0.5, 0.5, 0.2155], ["Ga", 0.6667, 0.8333, 0.2155], ["Ga", 0.5, 0.0, 0.2155], ["Ga", 0.6667, 0.3333, 0.2155], ["Ga", 0.8333, 0.6667, 0.2155], ["Ga", 0.8333, 0.1667, 0.2155], ["N", 0.1667, 0.6667, 0.2288], ["N", 0.3333, 1.0, 0.2288], ["N", 0.1667, 0.1667, 0.2288], ["N", 0.3333, 0.5, 0.2288], ["N", 0.5, 0.8333, 0.2288], ["N", 0.5, 0.3333, 0.2288], ["N", 0.6667, 0.6667, 0.2288], ["N", 0.8333, 1.0, 0.2288], ["N", 0.6667, 0.1667, 0.2288], ["N", 0.8333, 0.5, 0.2288], ["N", 0.0, 0.8333, 0.2288], ["N", 1.0, 0.3333, 0.2288], ["H", 0.3333, 1.0, 0.25], ["H", 0.1667, 0.1667, 0.25], ["H", 0.3333, 0.5, 0.25], ["H", 0.5, 0.8333, 0.25], ["H", 0.6667, 0.6667, 0.25], ["H", 0.6667, 0.1667, 0.25], ["H", 0.8333, 0.5, 0.25], ["H", 0.0, 0.8333, 0.25], ["H", 1.0, 0.3333, 0.25], ["O", 0.526, 0.2547, 0.9212], ["O", 0.271, 0.8234, 0.9687], ["B", 0.3839, 0.9024, 0.8953], ["O", 0.5418, 0.5038, 0.7905], ["O", 0.6828, 0.3021, 0.619], ["O", 0.6028, 0.7076, 0.8529], ["B", 0.8896, 0.6876, 0.761], ["O", 0.8747, 0.1119, 0.7853], ["O", 0.7548, 0.6957, 0.8072], ["B", 0.2144, 0.1934, 0.9151], ["O", 0.7018, 0.5475, 0.9238], ["O", 0.8096, 0.0072, 0.7085], ["B", 0.613, 0.1926, 0.6821], ["O", 0.6246, 0.7817, 0.7141], ["O", 0.5138, 0.2589, 0.8719], ["O", 0.7414, 0.0464, 0.8699], ["O", 0.0865, 0.7959, 0.6983], ["B", 0.9117, 0.354, 0.8683], ["O", 0.6402, 0.3818, 0.9618], ["O", 0.2375, 0.4521, 0.7877], ["O", 0.655, 0.2876, 0.7508], ["B", 0.7244, 0.2313, 0.763], ["O", 0.1331, 0.5095, 0.9244], ["O", 0.4512, 0.5464, 0.7092], ["B", 0.9582, 0.7334, 0.7112], ["B", 0.1095, 0.9517, 0.8308], ["O", 0.0593, 0.6752, 0.6509], ["B", 0.2988, 0.1472, 0.8038], ["O", 0.7107, 0.2192, 0.6621], ["B", 0.7235, 0.8999, 0.7264], ["O", 0.1003, 0.6917, 0.846], ["O", 0.747, 0.6039, 0.7625], ["O", 0.0172, 0.3221, 0.8095], ["Ga", 0.1164, 0.3719, 0.9023], ["O", 0.6411, 0.9295, 0.9335], ["B", 0.9945, 0.2093, 0.6656], ["B", 0.6438, 0.0237, 0.9516], ["O", 0.334, 0.1614, 0.6198], ["B", 0.4267, 0.5025, 0.6826], ["B", 0.1887, 0.8158, 0.8583], ["O", 0.4323, 0.085, 0.7403], ["O", 0.9698, 0.8579, 0.8279], ["B", 0.363, 0.407, 0.8831], ["O", 0.3348, 0.6433, 0.6209], ["O", 0.3568, 0.0902, 0.7866], ["O", 0.6216, 0.1682, 0.7081], ["O", 0.2169, 0.0443, 0.6994], ["O", 0.9298, 0.2596, 0.8864], ["B", 0.543, 0.7644, 0.8362], ["B", 0.7638, 0.6938, 0.9182], ["B", 0.6419, 0.8073, 0.9393], ["Ga", 0.3937, 0.0749, 0.6414], ["O", 0.96, 0.6947, 0.7376], ["O", 0.9106, 0.0453, 0.9007], ["O", 0.9403, 0.1066, 0.6459], ["O", 0.4932, 0.9926, 0.6235], ["O", 0.7115, 0.5673, 0.8583], ["B", 0.1609, 0.8022, 0.6421], ["B", 0.9103, 0.2478, 0.7916], ["O", 0.155, 0.2629, 0.926], ["O", 0.5209, 0.9805, 0.8887], ["O", 0.0267, 0.3431, 0.6579], ["B", 0.6852, 0.6029, 0.7868], ["O", 0.04, 0.4715, 0.8657], ["O", 0.9943, 0.4902, 0.9633], ["B", 0.8983, 0.7762, 0.8064], ["B", 0.6066, 0.5941, 0.8621], ["O", 0.8075, 0.6379, 0.6181], ["O", 0.7487, 0.9189, 0.7544], ["O", 0.1752, 0.5525, 0.8243], ["O", 0.203, 0.8445, 0.6167], ["B", 0.5152, 0.6623, 0.7259], ["O", 0.9506, 0.9756, 0.9603], ["O", 0.7572, 0.1291, 0.963], ["O", 0.8489, 0.4589, 0.6525], ["O", 0.6886, 0.0938, 0.7578], ["O", 0.6067, 0.7496, 0.9652], ["O", 0.9662, 0.7662, 0.7832], ["B", 0.1451, 0.4413, 0.8069], ["B", 0.3397, 0.0819, 0.7583], ["B", 0.8178, 0.7561, 0.6728], ["B", 0.468, 0.2989, 0.69], ["O", 0.8382, 0.3076, 0.7804], ["O", 0.3442, 0.8964, 0.9226], ["B", 0.5523, 0.2087, 0.7296], ["O", 0.396, 0.2011, 0.9631], ["Ga", 0.6676, 0.3865, 0.8518], ["O", 0.3478, 0.2847, 0.8994], ["B", 0.5498, 0.9048, 0.6316], ["O", 0.14, 0.3432, 0.6169], ["O", 0.702, 0.6663, 0.6581], ["O", 0.0243, 0.1887, 0.6918], ["O", 0.0207, 0.0265, 0.7241], ["O", 0.5068, 0.9977, 0.9612], ["B", 0.0715, 0.3884, 0.6318], ["O", 0.6718, 0.7455, 0.9183], ["O", 0.4962, 0.4971, 0.8785], ["O", 0.4904, 0.7199, 0.811], ["O", 0.4916, 0.1999, 0.6718], ["O", 0.8409, 0.7087, 0.6975], ["B", 0.934, 0.9794, 0.6426], ["O", 0.4768, 0.663, 0.7519], ["B", 0.4067, 0.6686, 0.6453], ["O", 0.2145, 0.071, 0.7494], ["O", 0.3848, 0.5626, 0.6626], ["O", 0.1694, 0.0581, 0.9151], ["B", 0.8546, 0.106, 0.8867], ["O", 0.3703, 0.2882, 0.8083], ["B", 0.9502, 0.0712, 0.7077], ["O", 0.7925, 0.3293, 0.8578], ["B", 0.9748, 0.5431, 0.6419], ["O", 0.0272, 0.4849, 0.621], ["B", 0.4699, 0.2641, 0.8966], ["O", 0.539, 0.879, 0.8465], ["O", 0.8995, 0.7766, 0.9142], ["B", 0.5103, 0.378, 0.805], ["O", 0.6582, 0.9185, 0.616], ["O", 0.5582, 0.5517, 0.6198], ["B", 0.1111, 0.5014, 0.9517], ["B", 0.7697, 0.0408, 0.7664], ["O", 0.9084, 0.8928, 0.6654], ["O", 0.2503, 0.4119, 0.8763], ["B", 0.3682, 0.903, 0.9495], ["O", 0.5058, 0.3024, 0.7161], ["B", 0.7469, 0.3267, 0.6434], ["O", 0.4266, 0.3788, 0.676], ["Ga", 0.9805, 0.9618, 0.9236], ["O", 0.239, 0.9145, 0.6619], ["O", 0.2158, 0.5049, 0.9711], ["B", 0.105, 0.571, 0.8452], ["B", 0.5124, 0.2753, 0.9484], ["B", 0.6004, 0.9655, 0.8683], ["O", 0.1709, 0.0705, 0.8156], ["Ga", 0.4161, 0.5877, 0.7851], ["B", 0.1783, 0.9196, 0.6878], ["O", 0.2815, 0.8205, 0.8773], ["O", 0.6145, 0.3648, 0.8152], ["O", 0.8193, 0.6257, 0.9658], ["O", 0.188, 0.9342, 0.8507], ["B", 0.6887, 0.6176, 0.6311], ["B", 0.1543, 0.0511, 0.7246], ["O", 0.4921, 0.81, 0.6526], ["O", 0.9622, 0.9429, 0.6181], ["B", 0.7282, 0.5232, 0.9498]]}, "structure_after_r2scan": {"lattice_angstrom": [[9.567, 5.524, 0.0], [-9.567, 5.524, 0.0], [0.0, 0.0, 48.198]], "sites_fractional": [["Ga", 0.0024, 0.4995, 0.5808], ["Ga", 0.1684, 0.8325, 0.5803], ["Ga", 0.0011, 0.998, 0.5829], ["Ga", 0.1689, 0.3343, 0.5813], ["Ga", 0.3344, 0.6625, 0.5839], ["Ga", 0.3349, 0.1669, 0.5829], ["Ga", 0.5079, 0.5066, 0.5834], ["Ga", 0.6644, 0.8399, 0.5823], ["Ga", 0.4982, 0.9981, 0.5829], ["Ga", 0.6699, 0.3357, 0.5825], ["Ga", 0.8321, 0.6691, 0.5818], ["Ga", 0.8309, 0.1631, 0.5764], ["N", 0.1688, 0.6634, 0.569], ["N", 0.3359, 0.0009, 0.5684], ["N", 0.1663, 0.1658, 0.5695], ["N", 0.3373, 0.4989, 0.5691], ["N", 0.4941, 0.8315, 0.5686], ["N", 0.504, 0.3366, 0.5697], ["N", 0.6695, 0.6765, 0.5682], ["N", 0.836, 0.0001, 0.5682], ["N", 0.664, 0.1639, 0.5687], ["N", 0.8367, 0.5008, 0.569], ["N", 0.0016, 0.8322, 0.5685], ["N", 0.9978, 0.3319, 0.568], ["Ga", 0.168, 0.6665, 0.5284], ["Ga", 0.3343, 0.0007, 0.5284], ["Ga", 0.1667, 0.1661, 0.5288], ["Ga", 0.335, 0.5007, 0.5288], ["Ga", 0.4986, 0.8328, 0.5286], ["Ga", 0.5002, 0.3343, 0.5291], ["Ga", 0.6667, 0.668, 0.5284], ["Ga", 0.8337, 0.9982, 0.5277], ["Ga", 0.6645, 0.166, 0.5279], ["Ga", 0.8337, 0.5003, 0.5284], ["Ga", 0.9998, 0.8329, 0.5283], ["Ga", 0.0007, 0.3342, 0.5274], ["N", 0.0, 0.5, 0.515], ["N", 0.1667, 0.8333, 0.515], ["N", 0.0, 0.0, 0.515], ["N", 0.1667, 0.3333, 0.515], ["N", 0.3333, 0.6667, 0.515], ["N", 0.3333, 0.1667, 0.515], ["N", 0.5, 0.5, 0.515], ["N", 0.6667, 0.8333, 0.515], ["N", 0.5, 0.0, 0.515], ["N", 0.6667, 0.3333, 0.515], ["N", 0.8333, 0.6667, 0.515], ["N", 0.8333, 0.1667, 0.515], ["Ga", 0.0, 0.5, 0.4744], ["Ga", 0.1667, 0.8333, 0.4744], ["Ga", 0.0, 0.0, 0.4744], ["Ga", 0.1667, 0.3333, 0.4744], ["Ga", 0.3333, 0.6667, 0.4744], ["Ga", 0.3333, 0.1667, 0.4744], ["Ga", 0.5, 0.5, 0.4744], ["Ga", 0.6667, 0.8333, 0.4744], ["Ga", 0.5, 0.0, 0.4744], ["Ga", 0.6667, 0.3333, 0.4744], ["Ga", 0.8333, 0.6667, 0.4744], ["Ga", 0.8333, 0.1667, 0.4744], ["N", 0.1667, 0.6667, 0.4611], ["N", 0.3333, 1.0, 0.4611], ["N", 0.1667, 0.1667, 0.4611], ["N", 0.3333, 0.5, 0.4611], ["N", 0.5, 0.8333, 0.4611], ["N", 0.5, 0.3333, 0.4611], ["N", 0.6667, 0.6667, 0.4611], ["N", 0.8333, 1.0, 0.4611], ["N", 0.6667, 0.1667, 0.4611], ["N", 0.8333, 0.5, 0.4611], ["N", 0.0, 0.8333, 0.4611], ["N", 1.0, 0.3333, 0.4611], ["Ga", 0.1667, 0.6667, 0.4205], ["Ga", 0.3333, 1.0, 0.4205], ["Ga", 0.1667, 0.1667, 0.4205], ["Ga", 0.3333, 0.5, 0.4205], ["Ga", 0.5, 0.8333, 0.4205], ["Ga", 0.5, 0.3333, 0.4205], ["Ga", 0.6667, 0.6667, 0.4205], ["Ga", 0.8333, 1.0, 0.4205], ["Ga", 0.6667, 0.1667, 0.4205], ["Ga", 0.8333, 0.5, 0.4205], ["Ga", 0.0, 0.8333, 0.4205], ["Ga", 1.0, 0.3333, 0.4205], ["N", 0.0, 0.5, 0.4072], ["N", 0.1667, 0.8333, 0.4072], ["N", 0.0, 0.0, 0.4072], ["N", 0.1667, 0.3333, 0.4072], ["N", 0.3333, 0.6667, 0.4072], ["N", 0.3333, 0.1667, 0.4072], ["N", 0.5, 0.5, 0.4072], ["N", 0.6667, 0.8333, 0.4072], ["N", 0.5, 0.0, 0.4072], ["N", 0.6667, 0.3333, 0.4072], ["N", 0.8333, 0.6667, 0.4072], ["N", 0.8333, 0.1667, 0.4072], ["Ga", 0.0, 0.5, 0.3666], ["Ga", 0.1667, 0.8333, 0.3666], ["Ga", 0.0, 0.0, 0.3666], ["Ga", 0.1667, 0.3333, 0.3666], ["Ga", 0.3333, 0.6667, 0.3666], ["Ga", 0.3333, 0.1667, 0.3666], ["Ga", 0.5, 0.5, 0.3666], ["Ga", 0.6667, 0.8333, 0.3666], ["Ga", 0.5, 0.0, 0.3666], ["Ga", 0.6667, 0.3333, 0.3666], ["Ga", 0.8333, 0.6667, 0.3666], ["Ga", 0.8333, 0.1667, 0.3666], ["N", 0.1667, 0.6667, 0.3533], ["N", 0.3333, 1.0, 0.3533], ["N", 0.1667, 0.1667, 0.3533], ["N", 0.3333, 0.5, 0.3533], ["N", 0.5, 0.8333, 0.3533], ["N", 0.5, 0.3333, 0.3533], ["N", 0.6667, 0.6667, 0.3533], ["N", 0.8333, 1.0, 0.3533], ["N", 0.6667, 0.1667, 0.3533], ["N", 0.8333, 0.5, 0.3533], ["N", 0.0, 0.8333, 0.3533], ["N", 1.0, 0.3333, 0.3533], ["H", 0.3333, 1.0, 0.3321], ["H", 0.1667, 0.1667, 0.3321], ["H", 0.3333, 0.5, 0.3321], ["H", 0.5, 0.8333, 0.3321], ["H", 0.6667, 0.6667, 0.3321], ["H", 0.6667, 0.1667, 0.3321], ["H", 0.8333, 0.5, 0.3321], ["H", 0.0, 0.8333, 0.3321], ["H", 1.0, 0.3333, 0.3321], ["Ga", 0.9962, 0.4992, 0.0015], ["Ga", 0.1777, 0.8299, 0.0009], ["Ga", 0.995, 0.9971, 0.9963], ["Ga", 0.1706, 0.3504, 0.9975], ["Ga", 0.3196, 0.6615, 0.9969], ["Ga", 0.3381, 0.1729, 0.999], ["Ga", 0.5075, 0.5117, 0.0059], ["Ga", 0.6598, 0.8262, 0.0007], ["Ga", 0.4974, 0.9979, 0.0014], ["Ga", 0.6666, 0.3393, 0.0009], ["Ga", 0.8368, 0.6666, 0.0013], ["Ga", 0.8259, 0.1616, 0.9993], ["N", 0.1626, 0.6614, 0.0153], ["N", 0.3343, 0.0058, 0.0134], ["N", 0.1669, 0.1731, 0.009], ["N", 0.339, 0.5057, 0.0139], ["N", 0.493, 0.8296, 0.0134], ["N", 0.5009, 0.3398, 0.0138], ["N", 0.6748, 0.6719, 0.0157], ["N", 0.8281, 0.9964, 0.0128], ["N", 0.662, 0.1697, 0.013], ["N", 0.8313, 0.4976, 0.0149], ["N", 0.0082, 0.8345, 0.0116], ["N", 0.9946, 0.3269, 0.0125], ["Ga", 0.1667, 0.6661, 0.0545], ["Ga", 0.3334, 0.0006, 0.0539], ["Ga", 0.166, 0.1677, 0.0519], ["Ga", 0.3325, 0.501, 0.0542], ["Ga", 0.4984, 0.8318, 0.0535], ["Ga", 0.5001, 0.3332, 0.0545], ["Ga", 0.6688, 0.6686, 0.0554], ["Ga", 0.8327, 0.9995, 0.0531], ["Ga", 0.6665, 0.1671, 0.0537], ["Ga", 0.8334, 0.4997, 0.0545], ["Ga", 0.0018, 0.8341, 0.0529], ["Ga", 0.999, 0.3319, 0.0532], ["N", 0.0, 0.5, 0.0672], ["N", 0.1667, 0.8333, 0.0672], ["N", 0.0, 0.0, 0.0672], ["N", 0.1667, 0.3333, 0.0672], ["N", 0.3333, 0.6667, 0.0672], ["N", 0.3333, 0.1667, 0.0672], ["N", 0.5, 0.5, 0.0672], ["N", 0.6667, 0.8333, 0.0672], ["N", 0.5, 0.0, 0.0672], ["N", 0.6667, 0.3333, 0.0672], ["N", 0.8333, 0.6667, 0.0672], ["N", 0.8333, 0.1667, 0.0672], ["Ga", 0.0, 0.5, 0.1078], ["Ga", 0.1667, 0.8333, 0.1078], ["Ga", 0.0, 0.0, 0.1078], ["Ga", 0.1667, 0.3333, 0.1078], ["Ga", 0.3333, 0.6667, 0.1078], ["Ga", 0.3333, 0.1667, 0.1078], ["Ga", 0.5, 0.5, 0.1078], ["Ga", 0.6667, 0.8333, 0.1078], ["Ga", 0.5, 0.0, 0.1078], ["Ga", 0.6667, 0.3333, 0.1078], ["Ga", 0.8333, 0.6667, 0.1078], ["Ga", 0.8333, 0.1667, 0.1078], ["N", 0.1667, 0.6667, 0.1211], ["N", 0.3333, 1.0, 0.1211], ["N", 0.1667, 0.1667, 0.1211], ["N", 0.3333, 0.5, 0.1211], ["N", 0.5, 0.8333, 0.1211], ["N", 0.5, 0.3333, 0.1211], ["N", 0.6667, 0.6667, 0.1211], ["N", 0.8333, 1.0, 0.1211], ["N", 0.6667, 0.1667, 0.1211], ["N", 0.8333, 0.5, 0.1211], ["N", 0.0, 0.8333, 0.1211], ["N", 1.0, 0.3333, 0.1211], ["Ga", 0.1667, 0.6667, 0.1617], ["Ga", 0.3333, 1.0, 0.1617], ["Ga", 0.1667, 0.1667, 0.1617], ["Ga", 0.3333, 0.5, 0.1617], ["Ga", 0.5, 0.8333, 0.1617], ["Ga", 0.5, 0.3333, 0.1617], ["Ga", 0.6667, 0.6667, 0.1617], ["Ga", 0.8333, 1.0, 0.1617], ["Ga", 0.6667, 0.1667, 0.1617], ["Ga", 0.8333, 0.5, 0.1617], ["Ga", 0.0, 0.8333, 0.1617], ["Ga", 1.0, 0.3333, 0.1617], ["N", 0.0, 0.5, 0.1749], ["N", 0.1667, 0.8333, 0.1749], ["N", 0.0, 0.0, 0.1749], ["N", 0.1667, 0.3333, 0.1749], ["N", 0.3333, 0.6667, 0.1749], ["N", 0.3333, 0.1667, 0.1749], ["N", 0.5, 0.5, 0.1749], ["N", 0.6667, 0.8333, 0.1749], ["N", 0.5, 0.0, 0.1749], ["N", 0.6667, 0.3333, 0.1749], ["N", 0.8333, 0.6667, 0.1749], ["N", 0.8333, 0.1667, 0.1749], ["Ga", 0.0, 0.5, 0.2155], ["Ga", 0.1667, 0.8333, 0.2155], ["Ga", 0.0, 0.0, 0.2155], ["Ga", 0.1667, 0.3333, 0.2155], ["Ga", 0.3333, 0.6667, 0.2155], ["Ga", 0.3333, 0.1667, 0.2155], ["Ga", 0.5, 0.5, 0.2155], ["Ga", 0.6667, 0.8333, 0.2155], ["Ga", 0.5, 0.0, 0.2155], ["Ga", 0.6667, 0.3333, 0.2155], ["Ga", 0.8333, 0.6667, 0.2155], ["Ga", 0.8333, 0.1667, 0.2155], ["N", 0.1667, 0.6667, 0.2288], ["N", 0.3333, 1.0, 0.2288], ["N", 0.1667, 0.1667, 0.2288], ["N", 0.3333, 0.5, 0.2288], ["N", 0.5, 0.8333, 0.2288], ["N", 0.5, 0.3333, 0.2288], ["N", 0.6667, 0.6667, 0.2288], ["N", 0.8333, 1.0, 0.2288], ["N", 0.6667, 0.1667, 0.2288], ["N", 0.8333, 0.5, 0.2288], ["N", 0.0, 0.8333, 0.2288], ["N", 1.0, 0.3333, 0.2288], ["H", 0.3333, 1.0, 0.25], ["H", 0.1667, 0.1667, 0.25], ["H", 0.3333, 0.5, 0.25], ["H", 0.5, 0.8333, 0.25], ["H", 0.6667, 0.6667, 0.25], ["H", 0.6667, 0.1667, 0.25], ["H", 0.8333, 0.5, 0.25], ["H", 0.0, 0.8333, 0.25], ["H", 1.0, 0.3333, 0.25], ["O", 0.5271, 0.2263, 0.9209], ["O", 0.292, 0.8096, 0.9711], ["B", 0.3921, 0.8909, 0.8961], ["O", 0.5188, 0.473, 0.7917], ["O", 0.6808, 0.2973, 0.6186], ["O", 0.5853, 0.664, 0.8572], ["B", 0.867, 0.6679, 0.7618], ["O", 0.8307, 0.0815, 0.7888], ["O", 0.7334, 0.658, 0.8099], ["B", 0.2261, 0.1737, 0.9229], ["O", 0.71, 0.5278, 0.922], ["O", 0.767, 0.9727, 0.7102], ["B", 0.6029, 0.1875, 0.6822], ["O", 0.5855, 0.747, 0.7175], ["O", 0.4784, 0.2025, 0.8722], ["O", 0.746, 0.9858, 0.8754], ["O", 0.075, 0.7929, 0.6999], ["B", 0.8746, 0.3162, 0.8665], ["O", 0.6436, 0.3621, 0.9606], ["O", 0.2058, 0.4157, 0.7919], ["O", 0.6237, 0.2658, 0.7523], ["B", 0.6906, 0.2071, 0.7647], ["O", 0.0651, 0.423, 0.9271], ["O", 0.4068, 0.5166, 0.711], ["B", 0.9442, 0.7272, 0.712], ["B", 0.09, 0.9262, 0.8298], ["O", 0.0487, 0.6707, 0.6515], ["B", 0.2725, 0.1193, 0.8014], ["O", 0.7, 0.2121, 0.6621], ["B", 0.684, 0.8682, 0.729], ["O", 0.0989, 0.6823, 0.8502], ["O", 0.7244, 0.582, 0.7635], ["O", 0.9799, 0.2945, 0.812], ["Ga", 0.0756, 0.2842, 0.9105], ["O", 0.6642, 0.9176, 0.9359], ["B", 0.9695, 0.1998, 0.6662], ["B", 0.6593, 0.0156, 0.9519], ["O", 0.3287, 0.1559, 0.6198], ["B", 0.4053, 0.4901, 0.6836], ["B", 0.1886, 0.8126, 0.8589], ["O", 0.4038, 0.0716, 0.7357], ["O", 0.9501, 0.8277, 0.8296], ["B", 0.3194, 0.3449, 0.8814], ["O", 0.3307, 0.642, 0.6211], ["O", 0.3363, 0.0743, 0.7828], ["O", 0.6126, 0.1656, 0.7083], ["O", 0.1857, 0.0409, 0.6974], ["O", 0.9063, 0.2324, 0.8843], ["B", 0.5281, 0.723, 0.8402], ["B", 0.7534, 0.6727, 0.9182], ["B", 0.63, 0.782, 0.9421], ["Ga", 0.3827, 0.0665, 0.642], ["O", 0.9389, 0.6822, 0.7381], ["O", 0.9399, 0.0781, 0.9077], ["O", 0.9319, 0.1035, 0.6452], ["O", 0.4866, 0.988, 0.6239], ["O", 0.6666, 0.5015, 0.8621], ["B", 0.1508, 0.7978, 0.6429], ["B", 0.8721, 0.2198, 0.7942], ["O", 0.1824, 0.2479, 0.9376], ["O", 0.5325, 0.9562, 0.8919], ["O", 0.0147, 0.3368, 0.6583], ["B", 0.6629, 0.5725, 0.7884], ["O", 0.9789, 0.4503, 0.8645], ["O", 0.993, 0.5091, 0.9642], ["B", 0.8765, 0.7454, 0.8082], ["B", 0.5644, 0.5329, 0.8612], ["O", 0.7996, 0.633, 0.6183], ["O", 0.7102, 0.8921, 0.7568], ["O", 0.1441, 0.5236, 0.827], ["O", 0.1954, 0.8405, 0.6175], ["B", 0.4745, 0.628, 0.7291], ["O", 0.931, 0.9411, 0.9622], ["O", 0.7694, 0.1277, 0.9626], ["O", 0.8404, 0.4527, 0.6528], ["O", 0.6521, 0.0689, 0.7594], ["O", 0.5754, 0.7309, 0.968], ["O", 0.943, 0.7426, 0.7843], ["B", 0.1113, 0.4106, 0.8101], ["B", 0.3142, 0.0681, 0.7548], ["B", 0.8084, 0.754, 0.673], ["B", 0.4576, 0.2949, 0.6896], ["O", 0.8048, 0.2824, 0.782], ["O", 0.3463, 0.8696, 0.9238], ["B", 0.5329, 0.1976, 0.7291], ["O", 0.4011, 0.1813, 0.9631], ["Ga", 0.6297, 0.3275, 0.851], ["O", 0.3462, 0.2611, 0.9031], ["B", 0.5468, 0.9029, 0.6318], ["O", 0.1367, 0.3422, 0.6177], ["O", 0.6937, 0.6653, 0.6579], ["O", 0.9692, 0.172, 0.6932], ["O", 0.9906, 0.0171, 0.7236], ["O", 0.5201, 0.9873, 0.9605], ["B", 0.0647, 0.3839, 0.6325], ["O", 0.6469, 0.7028, 0.923], ["O", 0.424, 0.428, 0.8649], ["O", 0.4649, 0.6753, 0.816], ["O", 0.4813, 0.1942, 0.6717], ["O", 0.8297, 0.7056, 0.6976], ["B", 0.927, 0.9767, 0.6428], ["O", 0.4366, 0.6237, 0.7553], ["B", 0.4019, 0.666, 0.6457], ["O", 0.1888, 0.0612, 0.7473], ["O", 0.3764, 0.561, 0.6636], ["O", 0.1677, 0.036, 0.92], ["B", 0.8534, 0.09, 0.8886], ["O", 0.3428, 0.257, 0.8087], ["B", 0.9072, 0.0508, 0.7086], ["O", 0.7475, 0.261, 0.8559], ["B", 0.9663, 0.5381, 0.6424], ["O", 0.0211, 0.4819, 0.6216], ["B", 0.4553, 0.2261, 0.8975], ["O", 0.5383, 0.8459, 0.8501], ["O", 0.8845, 0.7691, 0.9125], ["B", 0.4833, 0.3445, 0.8053], ["O", 0.6552, 0.9198, 0.6157], ["O", 0.5511, 0.5522, 0.6196], ["B", 0.085, 0.4755, 0.9525], ["B", 0.7303, 0.0134, 0.7688], ["O", 0.898, 0.8908, 0.6656], ["O", 0.1926, 0.3274, 0.8812], ["B", 0.3825, 0.8863, 0.9501], ["O", 0.4958, 0.2994, 0.7156], ["B", 0.7396, 0.3208, 0.6437], ["O", 0.4159, 0.3739, 0.6753], ["Ga", 0.9763, 0.9457, 0.926], ["O", 0.2259, 0.9096, 0.6627], ["O", 0.1998, 0.4936, 0.9703], ["B", 0.0739, 0.5491, 0.8472], ["B", 0.5169, 0.2523, 0.9478], ["B", 0.605, 0.9294, 0.8717], ["O", 0.1422, 0.0334, 0.8116], ["Ga", 0.3855, 0.5492, 0.7891], ["B", 0.16, 0.9156, 0.6881], ["O", 0.2938, 0.837, 0.8768], ["O", 0.5854, 0.3256, 0.8146], ["O", 0.7823, 0.6111, 0.9664], ["O", 0.1786, 0.9237, 0.8495], ["B", 0.681, 0.6154, 0.6313], ["B", 0.1247, 0.0446, 0.723], ["O", 0.4908, 0.8072, 0.6525], ["O", 0.9594, 0.9401, 0.6185], ["B", 0.7209, 0.5045, 0.9488]]}, "definitions": "The barrier for holes is the channel's valence edge less the insulator's, and that for electrons is the insulator's conduction edge less the channel's. By our own rule, the glass's valence edge passes over one filled level for every 20 anions, which in oxides usually puts it 0.2 to 0.7 eV under the highest, and with nitrogen can put it further. Its conduction edge passes over up to as many empty levels that are spread over fewer than ten atoms.", "run_times": ["r²SCAN and HSE06 on the channel's crystal (4 atoms): 11 s on 16 vCPUs (Intel Xeon).", "melt, quench and vibrations of the glass with PET-MAD, 6 runs (130 atoms): 2,469 to 3,295 s each on 4 vCPUs (AMD EPYC).", "r²SCAN relaxation of the glass in the DFT code, 6 runs (130 atoms): 175 to 1,091 s each on 16 vCPUs (AMD EPYC, Intel Xeon).", "levels of the glass in the DFT code, once with HSE06 and twice with dielectric-dependent PBE0, 6 runs (130 atoms): 273 to 951 s each on 16 vCPUs (AMD EPYC, Intel Xeon).", "melt and quench of the insulator on the channel with PET-MAD, 10 runs (312 atoms): 1,441 to 2,166 s each on 16 vCPUs (AMD EPYC).", "r²SCAN relaxation of the stack in the DFT code, 10 runs (402 atoms): 450 to 1,571 s each on 16 vCPUs (AMD EPYC, Intel Xeon)."]}